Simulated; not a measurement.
{"formula": "Sc5AsSe5", "space_group": "C2/m", "property": "relaxed structure and formation energy", "method": {"name": "r²SCAN", "program": "dft", "known_error": "On compounds other than oxides and halides in our tests, it missed measured formation enthalpies by 0.06 eV per atom and volumes by 1.6% on average. Its competing phases and elements may have used one too. Put on one zero, their energies agreed within 0.13 meV per atom in nine of ten, but about one magnetic run in fifty ended in another state."}, "notes": ["A learned potential took the relaxation's first steps, and DFT finished it. No distortion of lower symmetry was looked for, except any that an order of spins or orbitals brings, so the crystal may be unstable against one.", "The hull is built from a list of measured and predicted phases of these elements, in the same method. Most of those were relaxed by a learned potential and then loosely by DFT, which in a few left the potential's cell as it was.", "In our tests the cohesive energies of 22 transition metals missed by 0.4 eV per atom on average, and a compound carries its elements' errors in proportion.", "The states at the Fermi level are averaged over about 0.1 eV.", "A label such as Sc1 counts that element's sites, in the structure's order.", "The formation energy is relative to hcp Sc (ferromagnetic in r²SCAN, unlike the real metal; the moments lower it by about 40 meV per atom), black As (not its usual form) and trigonal Se.", "Our list of phases has no other structure of this formula, so none was compared."], "structure": {"cell": {"a": 12.175, "b": 5.445, "c": 7.668, "beta": 108.36}, "sites": [["Sc", "2a", 0, 0, 0], ["Sc", "4i", 0.3379, 0, 0.6681], ["Sc", "4i", 0.3402, 0, 0.1714], ["As", "2b", 0, 0.5, 0], ["Se", "2d", 0, 0.5, 0.5], ["Se", "4i", 0.1686, 0, 0.334], ["Se", "4i", 0.1694, 0, 0.8357]], "relaxed_in": "r²SCAN", "before_relaxation": {"source": "a calculated one from the Alexandria database", "space_group": "C2/m", "cell": {"a": 12.172, "b": 5.473, "c": 7.69, "beta": 108.42}, "sites": [["Sc", "2a", 0, 0, 0], ["Sc", "4i", 0.3376, 0, 0.6679], ["Sc", "4i", 0.3388, 0, 0.1705], ["As", "2b", 0, 0.5, 0], ["Se", "2d", 0, 0.5, 0.5], ["Se", "4i", 0.1671, 0, 0.3348], ["Se", "4i", 0.1684, 0, 0.8338]]}}, "values": {"formation_energy_eV_per_atom": -1.896, "energy_above_hull_meV_per_atom": 0, "cohesive_energy_eV_per_atom": 5.14, "band_gap_eV": 0.0, "states_at_fermi_level_per_eV_per_atom": 0.34, "unenhanced_sommerfeld_coefficient_mJ_per_K2_per_mol_of_atoms": 0.8, "density_g_per_cm3": 4.78, "volume_Å3_per_atom": 21.93, "magnetic_order": "none", "dimensions_of_bonding": 3, "is_polar": false, "nearest_neighbours_Å": {"Sc–Se": 2.65, "Sc–As": 2.67}, "neighbours": {"Sc1": "2 As at 2.72 Å and 4 Se at 2.73 Å [ScAs₂Se₄ octahedron]", "Sc2 and Sc3": "5 Se at 2.65 to 2.75 Å and 1 As at 2.67 to 2.68 Å [ScSe₅As octahedron]", "As": "6 Sc (2 at 2.67, 2 at 2.68 and 2 at 2.72 Å)", "Se1": "4 Sc (2 at 2.65 and 2 at 2.68 Å)", "Se2 and Se3": "5 Sc at 2.72 to 2.75 Å"}, "shortest_distances_of_other_pairs_Å": {"Sc–Sc": 3.72}, "lowest_mixture_of_other_formulas": [{"formula": "Sc3Se4", "space_group": "C2/m", "share_of_atoms": 0.477, "formation_energy_eV_per_atom": -1.966, "structure_is_by_analogy": true}, {"formula": "Sc3As2Se", "space_group": "Immm", "share_of_atoms": 0.273, "formation_energy_eV_per_atom": -1.724, "structure_is_from": "OQMD"}, {"formula": "Sc5Se6", "space_group": "C2/m", "share_of_atoms": 0.25, "formation_energy_eV_per_atom": -1.941, "structure_is_from": "Alexandria"}], "energy_above_that_mixture_meV_per_atom": -3}, "notes_on_the_results": {"notes": ["The relaxed crystal is itself among the listed phases, one from Alexandria.", "No lower state came from starting with parallel spins."]}, "run_times": {"relaxation_and_ground_state": ["The learned potential PET-MAD, first guess at the structure, which DFT may not use (11 atoms): 12 s on 4 vCPUs (Intel Xeon).", "r²SCAN single point, 2 runs (11 atoms): 28 s (135 k-points, light settings) and 39 s (36 k-points, spin-polarised) on 4 vCPUs (Intel Xeon).", "r²SCAN single point, 3 runs (11 atoms): from 6 s (135 k-points, spin-polarised, light settings) to 14 s (420 k-points) on 16 vCPUs (AMD EPYC), summing to 29 s.", "r²SCAN relaxation (11 atoms, 200 k-points, 5 steps): 15 s on 16 vCPUs (AMD EPYC).", "r²SCAN single point with band energies (11 atoms, 200 k-points, bands at 282 k-points): 22 s on 16 vCPUs (AMD EPYC).", "Together these used 23 vCPU-minutes."]}}